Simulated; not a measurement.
{"title": "Ag dissolved in Hf", "series": ["Ag in elemental metals, between the sites", "Ag in elemental metals, on the host's site", "Guests in Hf, between the sites", "Guests in Hf, on the host's site"], "method": "Plane-wave PAW DFT in our DFT code, in a neutral periodic cell of the ideal crystal, of fixed size, at 0 K, with no zero-point energy or spin–orbit coupling. The learned potential PET-MAD-S 1.6 proposed starting structures, and gives none of the values. r²SCAN relaxed them with quicker settings: a 2×2×2 k-mesh, a smearing of 0.2 eV, coarser grids, larger cores for a host's late metals, and plane waves that fade out around 390 eV. r²SCAN's energies are single points at those structures, on a 5×5×5 mesh (interpolated from a coarser one) with that cutoff at 450 eV and a search for lower electronic and magnetic states, and are extrapolated from a smearing of 0.1 eV to none. PBEsol, RPBE and optB86b-vdW gave single points on the coarse mesh, with spin only where r²SCAN has moments and with those structures stretched to each one's own lattice, and take r²SCAN's correction for the mesh.", "definitions": "A solution energy is that of putting one guest atom in the crystal, and is positive where that costs energy. The guest comes from face-centred cubic Ag. A removed host atom joins the host. A relaxation volume is by how much the defect would swell the crystal at a fixed shape (which the bulk modulus also assumes), from the cell's pressure. The strain energy is roughly what that swelling would take off the solution energy, and hasn't been taken off. A route's highest saddle includes the making of any vacancy, and so is its activation energy in equilibrium, along its easiest direction. Routes and sites that aren't listed aren't compared, and may be lower.", "known_errors": "These solution energies haven't been checked against measurements. Fast diffusers' activation energies in Ti and Zr were on average 24% off the measured ones. That misses our mark for the values. In metals, solutes' activation energies by vacancies were on average 6% off the measured ones, and their differences 74%. That misses our mark for the differences. In tests, a final mesh 1.6 times as dense moved 9 solution energies by 0.03 eV on average (0.9% of their size, and 0.06 eV at most). Cells of twice the size moved 15 solution energies by 0.05 eV on average (1.4% of their size, and 0.19 eV at most). VASP in our DFT code's place moved 9 solution energies by 0.01 eV on average (0.3% of their size, and 0.03 eV at most).", "doubts": ["Some of these results are doubtful; see the notes after them."], "host": {"name": "Hf", "structure": "hexagonal close-packed", "space_group": "P6_3/mmc (194)", "r²SCAN lattice constants, Å": [3.199, 3.199, 5.047], "r²SCAN bulk modulus, GPa": 110, "supercell": "96 sites, at least 12.79 Å from their images"}, "sites": {"on the Hf site": {"solution energy, eV": {"r²SCAN": 0.44, "PBEsol": 0.24, "RPBE": 0.33, "optB86b-vdW": 0.26}, "agreement": "r²SCAN, PBEsol, RPBE and optB86b-vdW put it from 0.24 to 0.44 eV, a spread of 45% of r²SCAN's value.", "in r²SCAN": {"guest's nearest atoms' distances, Å": {"Hf": [3.11, 3.11, 3.11, 3.11, 3.11, 3.11, 3.18, 3.18, 3.18, 3.18, 3.19, 3.19]}, "guest's moment, μB": 0.0, "relaxation volume, Å³": -5.5, "those distances in the perfect crystal, Å": {"Hf": [3.13, 3.13, 3.13, 3.13, 3.13, 3.13, 3.2, 3.2, 3.2, 3.2, 3.2, 3.2]}, "guest's distance from the site, Å": 0.01, "largest move of a host atom, Å": 0.07, "strain energy of the fixed cell, eV": 0.0, "atoms around the guest (x y z from it, Å)": "Hf -1.59 -0.91 -2.50; Hf 0.00 1.84 -2.51; Hf 1.59 -0.92 -2.51; Hf -1.59 -0.91 2.51; Hf 0.00 1.84 2.51; Hf 1.59 -0.91 2.51; Hf 3.17 0.05 0.00; Hf 1.55 -2.77 0.00; Hf -1.56 -2.77 0.00; Hf 1.62 2.74 0.00; Hf -3.19 0.05 0.00; Hf -1.63 2.74 0.00"}}, "added, as an interstitial": {"solution energy, eV": {"r²SCAN": 3.56, "PBEsol": 3.42, "RPBE": 3.57, "optB86b-vdW": 3.5}, "agreement": "r²SCAN, PBEsol, RPBE and optB86b-vdW put it from 3.42 to 3.57 eV, a spread of 4% of r²SCAN's value.", "in r²SCAN": {"form": "The guest lies off the sites, 0.82 Å from the nearest. Empty or shared site: Hf (0.8 Å from the guest). An atom of Hf (2.5 Å from the guest) lies off the sites, 2.47 Å from an atom of Hf.", "guest's nearest atoms' distances, Å": {"Hf": [2.49, 2.69, 2.69, 2.76, 2.78, 3.22, 3.23]}, "guest's moment, μB": 0.0, "relaxation volume, Å³": 22.9, "atoms around the guest (x y z from it, Å)": "Hf 0.00 2.49 -0.03; Hf -1.73 -2.06 -0.03; Hf 1.73 -2.06 -0.03; Hf 0.00 -1.05 2.55; Hf 0.00 -1.04 -2.58; Hf -3.12 0.77 -0.03; Hf 3.13 0.77 -0.03; Hf 1.62 1.75 2.52; Hf -1.62 1.75 2.52", "strain energy of the fixed cell, eV": 0.08}}}, "compared": {"lowest of these sites": {"r²SCAN": "Hf site", "PBEsol": "Hf site", "RPBE": "Hf site", "optB86b-vdW": "Hf site"}, "each route's highest saddle over the guest on its lowest site, eV": {"as an interstitial": {"r²SCAN": 3.26, "PBEsol": 3.33, "RPBE": 3.25, "optB86b-vdW": 3.34}, "by vacancies": {"r²SCAN": 3.38, "PBEsol": 3.13, "RPBE": 3.04, "optB86b-vdW": 3.12}}, "lowest of these routes": {"r²SCAN": "as an interstitial", "PBEsol": "by vacancies", "RPBE": "by vacancies", "optB86b-vdW": "by vacancies"}}, "notes_on_the_results": {"doubts": ["The route as an interstitial has doubts, which its own record lists."]}, "run_times": ["r²SCAN relaxation of the perfect supercell, in our DFT code (96 atoms): 105 s on 16 vCPUs (AMD EPYC).", "r²SCAN single points at the full cutoff, on the fine mesh with a search for lower electronic states, and on the coarse mesh, in our DFT code, 2 runs (96 atoms): 726 to 1,028 s each on 32 vCPUs (AMD EPYC).", "single points in PBEsol, RPBE, optB86b-vdW, in our DFT code, 2 runs (96 atoms): 351 to 1,472 s each on 8 vCPUs (AMD EPYC, Intel Xeon).", "relaxations of a reference crystal or molecule in each functional, in our DFT code, 4 runs (1 to 2 atoms): 9 to 24 s each on 8 vCPUs (AMD EPYC, Intel Xeon).", "a search for single sites' forms with the learned potential PET-MAD-S 1.6, which only proposes structures (96 atoms): 50 s on 4 vCPUs (Intel Xeon).", "r²SCAN relaxations of one site, in our DFT code (96 atoms): 242 s on 8 vCPUs (AMD EPYC).", "a search for forms and paths with the learned potential PET-MAD-S 1.6, which only proposes structures (97 atoms): 556 s on 8 vCPUs (Intel Xeon).", "a stretch of the search for the lowest path, which is many r²SCAN relaxations and elastic bands, in our DFT code, 7 runs (97 atoms): 2,724 to 5,225 s each on 16 vCPUs (AMD EPYC, Intel Xeon).", "a stretch of the search for the lowest path, which is many r²SCAN relaxations and elastic bands, in our DFT code (97 atoms): 1,033 s on one H100.", "r²SCAN single points at the full cutoff, on the fine mesh with a search for lower electronic states, and on the coarse mesh, in our DFT code, 3 runs (97 atoms): 63 to 70 s each on one H100.", "single points in PBEsol, RPBE, optB86b-vdW, in our DFT code (97 atoms): 35 s on one H100."]}